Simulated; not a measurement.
{"fragment": "CCHCHCO", "formula": "C4H2O", "face": "Pt(111)", "about": "Part of a network of reactions for the thermal atomic layer deposition of Pt on itself. The slab was cut from the crystal at rev-vdW-DF2's lattice (a = 3.954 Å), and is 6.8 Å thick, with its lowest 50% of atoms held. In rev-vdW-DF2's tests of this slab with Cl, CO and an adatom, a finer k-mesh than the energies' moved an energy of adsorption by up to 0.02 eV (1.5%), a wider cell (where the site was the same) by 0.03 eV (1.7%), and more held layers by 0.04 eV (2.7%), where the percentages are of those energies' mean size.", "method": "Plane-wave PAW DFT. rev-vdW-DF2 made the structures and vibrations, from starts that learned potentials proposed, and r²SCAN+rVV10, optB88-vdW and RPBE are single points on those structures. optB88-vdW is close kin to rev-vdW-DF2, so their agreement shows little, and RPBE has no dispersion, so it binds large fragments too weakly. A star marks what is adsorbed. Each fragment is alone in its cell on a clean face, where a film that grows is crowded and rough. Energies are electronic, with no zero-point energy unless they say so. The slab is Pt76, with its lowest 38 atoms held, in a cell of 1.29 nm² by 25 Å, with a dipole correction. Its k-mesh is 2×2 shifted for structures and 3×3 shifted for energies, which are extrapolated from a Gaussian smearing of 0.2 eV. Each energy had a search for lower electronic states. rev-vdW-DF2's also tested for a magnet, and the other methods have spin only where it found one. Free molecules and solids were relaxed in rev-vdW-DF2 too, in cells and meshes of their own, and each method has one cutoff for them and the slab. Atoms count as bonded within 1.22 times the sum of their covalent radii plus 0.1 Å, and hollows of different stacking aren't told apart. Wavenumbers are with the slab held still, so by the reduced mass the stretch of a bond to one of its atoms is too low, by up to about half where that atom is much the lighter.", "search": "The learned potential PET-MAD relaxed 112 starts, which were made by docking it at random sites. It then tried 96 changes to the lowest. Another learned potential relaxed 144 more starts. DFT relaxed 5 of the proposed structures.", "known_errors": ["Against 9 binding energies of H, O and small molecules on Ru, Rh and Ir, derived from measurements, the mean absolute error was 0.33 eV (29% of the mean size) in rev-vdW-DF2, 0.49 (43%) in r²SCAN+rVV10, 0.33 (29%) in optB88-vdW and 0.29 (25%) in RPBE. In rev-vdW-DF2, all of them were too strong. RPBE's error is mostly that of NH₃ and two alkanes, which it binds too weakly or not at all. In rev-vdW-DF2, 7 differences between them of over 0.2 eV (0.61 on average) were 25% off, and 100% had the right sign. So rev-vdW-DF2 missed our pass mark (0.2 eV and 25%, with differences under 50% off and 85% right in sign). Trends between faces are barely tested. No measured case had a halogen, a precursor or a large ligand, or was on Mo or a compound.", "A random 75 early fragments were searched again, about three times as hard and from another seed. In rev-vdW-DF2 that found a state over 0.1 eV lower (3% of a mean formation energy) in 6 of them, by at most 0.8 eV. The larger ones among them had had about 50 to 65 starts on PET-MAD, where later ones have 112."], "first_starts_that_became_something_else_on_PET-MAD": {"cyclo[CCH(CO)CH]*": 1, "cyclo[CCHCHCO]*": 1}, "formation_energy_eV": {"reaction": "4 CH4(g) + H2O(g) → CCHCHCO* + 8 H2(g)", "rev-vdW-DF2": 4.71, "r²SCAN+rVV10": 5.15, "optB88-vdW": 4.64, "RPBE": 6.07, "range": "1.43 eV, 28% of their mean size (0.51 eV without RPBE)", "signs": "agree"}, "in_rev-vdW-DF2": {"bonded": "C to 3 Pt; C to 1 Pt", "bonds_to_the_slab_Å": {"C1–Pt(s)": [2.0, 2.0, 2.01], "C6–Pt(s)": [2.02]}, "own_bonds_Å": {"C1–C2": 1.45, "C2–H3": 1.1, "C2–C4": 1.36, "C4–H5": 1.09, "C4–C6": 1.48, "C6–O7": 1.21}, "bader_charge_e": -0.16, "bader_charges_e": {"C1": -0.22, "C2": 0.02, "H3": 0.08, "C4": 0.01, "H5": 0.07, "C6": 0.9, "O7": -1.02}, "work_function_eV": {"clean": 5.95, "with_it": 5.51}, "d_band_centre_of_the_bonded_atoms_when_clean_eV": -2.18, "largest_move_of_a_slab_atom_Å": 0.27, "wavenumbers_cm-1": "41 95 149 281 301 360 455 471 534 587 706 759 934 948 1103 1190 1340 1514 1644 3038 3078", "poses_and_their_eV_above_it_on_the_structures_mesh": [["C to 3 Pt; C to 1 Pt", 0.0], ["C to 3 Pt; C to 1 Pt; O to 1 Pt", 0.01], ["C to 3 Pt; C to 1 Pt (×3)", 0.06], ["C to 3 Pt; C to 1 Pt (×2); C to 2 Pt; O to 1 Pt", 0.15], ["C to 3 Pt; C to 1 Pt; O to 1 Pt", 0.16]], "structure_Å": "C1 0.00 0.00 1.18; C2 -0.40 -0.03 2.57; H3 0.40 0.07 3.31; C4 -1.67 -0.17 3.03; H5 -1.83 -0.18 4.11; C6 -2.94 -0.33 2.28; O7 -3.99 -0.44 2.88; Pt(s) -0.52 -1.57 0.05; Pt(s) -0.86 1.40 0.05; Pt(s) 1.75 0.19 0.19; Pt(s) -3.06 -0.36 0.26"}, "run_times": ["a search for a fragment's poses with the learned potential PET-MAD (83 atoms): 783 s on 16 vCPUs (AMD EPYC).", "relaxations with a learned potential, and not DFT (83 atoms): 15 s on one shared H100.", "rev-vdW-DF2 relaxation of a slab, 6 runs (76 to 83 atoms): 85 to 328 s each on 16 vCPUs (AMD EPYC, Intel Xeon).", "rev-vdW-DF2 single point on a slab, with a search for lower electronic states, 4 runs (76 to 83 atoms): 26 to 944 s each on 16 vCPUs (AMD EPYC, Intel Xeon).", "r²SCAN+rVV10 single point on a slab, with a search for lower electronic states, 2 runs (76 to 83 atoms): 201 to 286 s each on 16 vCPUs (AMD EPYC).", "optB88-vdW single point on a slab, with a search for lower electronic states, 2 runs (76 to 83 atoms): 106 to 215 s each on 16 vCPUs (AMD EPYC).", "RPBE single point on a slab, with a search for lower electronic states, 2 runs (76 to 83 atoms): 60 to 88 s each on 16 vCPUs (AMD EPYC, Intel Xeon).", "rev-vdW-DF2 force constants of an adsorbate by finite differences in the DFT code, 2 runs (83 atoms): 468 to 596 s each on 16 vCPUs (AMD EPYC)."]}